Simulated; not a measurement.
{"title": "HCl breaking the last Si–N back bond of (*N)SiF₃, on β-Si₃N₄(0001) with 6.0 F and 6.0 NH per nm² (after 2 HF)", "sort": "cleavage of the last back bond", "process": "chemical etching, by neutral molecules or atoms in a vacuum, with no ions, light or solvent", "equation": "(*N)SiF₃ + HCl(g) → *NH + SiClF₃(g)", "notation": "A star marks an atom that is bound to the rest of the solid, a dot a dangling bond, and (g) one molecule or atom in the gas.", "surface": "β-Si₃N₄(0001) with 6.0 F and 6.0 NH per nm². The surface had already been through (*N)₂(*NH)SiF + HF(g) → (*N)₂SiF₂···*NH₂. Then came (*N)₂SiF₂ + HF(g) → (*N)SiF₃ + *NH. Each earlier step gave the lowest such product that a search found, whatever its barrier.", "molecules": ["HCl, hydrogen chloride"], "series": [{"series": "A molecule breaks one of a surface atom's bonds (the proton's relay: none; the surface: β-Si₃N₄(0001) with 6.0 F and 6.0 NH per nm²; the site: 1; the bond: to *N (a back bond); the atom's end groups: F₃; the atom's bonds to the solid: 1; the earlier steps: 2 × HF)", "what_changes": "the etchant", "here": "HCl"}, {"series": "A molecule breaks one of a surface atom's bonds (the etchant: HCl; the proton's relay: none; the atom's end groups: F₃; the atom's bonds to the solid: 1; the earlier steps: 2 × HF; the kind of bond: one to the solid)", "what_changes": "the surface and its site", "here": "β-Si₃N₄(0001) with 6.0 F and 6.0 NH per nm²; site 1; (*N)SiF₃; bond to *N (a back bond)"}, {"series": "A molecule breaks one of a surface atom's bonds (the etchant: HCl; the proton's relay: none; the surface: β-Si₃N₄(0001) with 6.0 F and 6.0 NH per nm²; the site: 1; the atom's end groups at first: F; the kind of bond: one to the solid; the earlier steps' gas: HF)", "what_changes": "the number of earlier steps on that atom, and where an atom has unlike bonds the one that breaks", "here": "2, (*N)SiF₃, bond to *N (a back bond)"}], "method": {"slab": "The slab was cut from the bulk crystal, with five atomic planes. Its lowest layers are held at the bulk's places, and their cut bonds are capped with H. Its top was annealed with the learned potential PET-MAD-S 1.6, and r²SCAN+rVV10 then chose among several forms. For this record DFT relaxed all but the 60 held atoms of the slab's 145 (Si₄₅N₆₀H₂₉F₁₁), in a periodic cell of 13.16 by 13.16 Å at 120° (1.50 nm²) that is 25 Å high. The cell's sides and the held atoms' places were set beforehand, with our DFT code, another plane-wave PAW code.", "dft": "Plane-wave PAW DFT in VASP 6.6.1, with a cutoff of 500 eV, the Γ point alone, Gaussian smearing of 0.01 eV and a dipole correction. Each gas is one molecule in a box, at the same cutoff. The PAW datasets are VASP's Cl_h, F_GW_new, H_GW, N_GW_new and Si, whose projectors are applied in real space on slabs. Structures were converged on r²SCAN+rVV10's own forces, to 0.03 eV/Å unless a doubt says otherwise, by our optimiser, in which a learned potential only chooses the next point. Each energy is then a single point from a fresh start, with its total moment held at a whole number. Where a closed shell on a slab had orbitals that polarise easily, or a narrow gap, a start with opposed moments was tried too, and a triplet if that won, if the gap was narrow or, in r²SCAN+rVV10, if one atom had filled and empty levels close together. A molecule with a small gap was tried at other total moments. Other methods began from r²SCAN+rVV10's moments, and on a slab kept an open shell's total. The lowest state is given, and that search can miss a lower one. The values in HSE06-D3(BJ), rev-vdW-DF2 and RPBE are such single points on r²SCAN+rVV10's structures, and not those methods' own minima or saddles. RPBE has no dispersion term, so can put a state that dispersion binds, as it does a large adsorbed molecule, far too high. Short launches in RPBE start each run, seed its spins, and print the charges of r²SCAN+rVV10's orbitals, which they then hold still. Their energies and forces, of which VASP can warn, aren't used. HSE06's exact exchange is on VASP's coarser grid (PRECFOCK = Fast), which by an estimate puts about 1% of such cases off by 0.02 to 0.05 eV, or over 10% of a small value.", "search": "Paths were searched with the potential PET-MAD (PET-MAD-S 1.6, learned from r²SCAN without spin), with D3(BJ) added. From 1 choice of reacting atoms it relaxed 97 poses with the bonds half made, tried to climb from 3 of them to saddles, and drove the bonds from 10 other starts, and found 13 paths, repeats included. 3 of the lowest paths were then tried in DFT. The record gives one that runs downhill from the gas if there is one, and otherwise the lowest, preferring those without side reactions. Each saddle has a negative curvature in DFT, and was followed down on both sides. A lower path, or another reaction altogether, may exist. Any barrier between the gas and the path's start wasn't searched for in DFT. Beside those counts, a second search from 22 new starts, with another learned potential, offered DFT one further path. The lowest product was also sought by a second search, from new starts. Adsorbed forms were then sought again, by 113 relaxations on PET-MAD, this time also keeping those in which a proton passes to a base. Some began on the nearby NH₂ groups, which was only tried for hydrogen halides. DFT relaxed none of the new forms.", "clusters": "A value “on a cluster” is the slab's in HSE06-D3(BJ), plus the named method's less HSE06-D3(BJ)'s on H7ClF3NSi3, which is cut from each structure around the reacting atoms, with H on its 6 cut bonds. A gas is its own cluster. Those runs are PySCF's, all-electron and scalar-relativistic (X2C), with density fitting and no counterpoise correction. The functionals are in x2c-TZVPPall with added diffuse functions, and the VV10 and rVV10 terms are evaluated on densities that were converged without them. CCSD(T) is on restricted Hartree–Fock orbitals in x2c-TZVPPall, with a frozen core, and without the empty natural orbitals that MP2 and HSE06 hardly fill. MP2 adds those orbitals and the step to x2c-QZVPPall with diffuse functions, without extrapolating. Whatever the cluster leaves out, such as most of a molecule's binding by dispersion, stays the hybrid's. As a test of the cut, the change from r²SCAN+rVV10 to HSE06-D3(BJ) in the barrier differs by 0.04 eV between cluster and slab, or 3% of that value. In six steps of deposition, ωB97M-V's values on a cluster lay a mean 0.07 eV (6%) from its values on the whole slab in our DFT code, mostly binding more, and 0.19 eV (25%) for one adsorption.", "zero_point_terms": "They are harmonic, from the vibrations of 9 atoms at and around the reacting bonds, with all the others held. DFT's are from central differences of 0.03 Å, which soften the turning of an X–H, so that a free H₂'s or HF's reads up to about 200i cm⁻¹. "}, "known_errors": ["Where 17 saddles from the same search were set against experiments, mostly for small molecules on silicon and metals, r²SCAN+rVV10's energy from the gas was off by 0.38 eV on average (70% of their mean size), and too low in 16. Against seven measured activation energies of eliminations from silanes, halodisilanes and germanes in the gas, r²SCAN+rVV10 with zero-point terms was off by 0.18 eV on average (8%), and missed our mark on the changes between like reactions (0.28 eV off, or about 100% of their mean size). On those molecules ωB97M-V (7%) and CCSD(T) (5%) met our marks. The highest step of one atom's removal didn't predict the measured activation energies of eight whole etches of Si and SiO₂, and missed our mark. Three of those, all by halogens or their atoms, had a stage for which no path to a stable product was found, and the other five were off by 0.8 eV on average (about 80%). These checks, and any counts of repeated searches, are from calculations in our DFT code, another code. The quickest 26 of 28 steps that were searched afresh in both codes had the same sort of outcome, though in one a search found only a part of the path. Their r²SCAN+rVV10 barriers and other energies differed by a mean 0.018 eV (under 2%), and by at most 0.05 eV but for two reaction energies (0.13 and 0.28 eV), whose searches probably found different products. The other 2 weren't compared.", "In a random 44 steps with a whole barrier, a harder search from another seed moved that by a mean 0.04 eV (3%), and lowered no highest saddle by over 0.05 eV, but in two it found only a barrier 0.3 or 0.5 eV (5 or 48%) higher. Of eight with a partial or stray path, it lowered one by 1.05 eV (75% of those barriers' mean). Of 11 with no barrier, it gave a saddle in one. ", "Energies are electronic ones, extrapolated to no smearing, with no zero-point, thermal or entropy terms and no spin–orbit coupling. They hold for this slab and coverage, and the slab's size wasn't varied for this case.", "A lower adsorbed form may still lie nearby. ", "A surface that earlier steps prepared may not be in its lowest form. "], "reacting_bonds": {"mechanism_searched": "The reacting Si atom gains Cl, and the N atom from which it parts gains H.", "site_and_mechanism": "directly", "bonds_to_form": ["Si85–Cl146", "N94–H147"], "bonds_to_break": ["Cl146–H147", "Si85–N94"]}, "outcome": "Two saddles were found on the path.", "values": [{"quantity": "barrier", "definition": "The energy of saddle 1 less that of the path's start. It's the path's largest rise from a minimum to a later saddle.", "eV": {"r²SCAN+rVV10": 1.29, "CCSD(T) on a cluster": 1.59, "HSE06-D3(BJ)": 1.4, "rev-vdW-DF2": 1.25, "RPBE": 1.38, "ωB97M-V on a cluster": 1.51}, "agreement": "The slab's 3 methods with dispersion span 0.15 eV, or 12% of r²SCAN+rVV10's value.", "zero_point_term_to_add_eV": {"r²SCAN+rVV10": 0.01}}, {"quantity": "saddle's energy from the gas", "definition": "The energy of saddle 1 less that of the reactants apart. It's negative where the saddle lies below the gas's level.", "eV": {"r²SCAN+rVV10": 1.0, "CCSD(T) on a cluster": 1.31, "HSE06-D3(BJ)": 1.11, "rev-vdW-DF2": 0.99, "RPBE": 1.41, "ωB97M-V on a cluster": 1.22}, "agreement": "The slab's 3 methods with dispersion agree on the sign, and span 0.12 eV, or 12% of r²SCAN+rVV10's value. RPBE, without dispersion, has the same sign as r²SCAN+rVV10.", "zero_point_term_to_add_eV": {"r²SCAN+rVV10": 0.04}}, {"quantity": "reverse barrier", "definition": "The energy of saddle 1 less that of the path's end. It's the largest such rise on the way back from the path's end.", "eV": {"r²SCAN+rVV10": 1.55, "CCSD(T) on a cluster": 1.83, "HSE06-D3(BJ)": 1.69, "rev-vdW-DF2": 1.56, "RPBE": 2.1, "ωB97M-V on a cluster": 1.76}, "agreement": "The slab's 3 methods with dispersion span 0.14 eV, or 9% of r²SCAN+rVV10's value.", "zero_point_term_to_add_eV": {"r²SCAN+rVV10": -0.08}}, {"quantity": "adsorption energy", "definition": "The energy of the path's start less that of the reactants apart. It's negative where the gas binds, before it reacts. Only places near the reacting sites were searched.", "eV": {"r²SCAN+rVV10": -0.3, "CCSD(T) on a cluster": -0.27, "HSE06-D3(BJ)": -0.3, "rev-vdW-DF2": -0.26, "RPBE": 0.02, "ωB97M-V on a cluster": -0.29}, "agreement": "The slab's 3 methods with dispersion agree on the sign, and span 0.04 eV, or 13% of r²SCAN+rVV10's value.", "zero_point_term_to_add_eV": {"r²SCAN+rVV10": 0.03}}, {"quantity": "reaction energy", "definition": "The energy of the products apart less that of the reactants apart. It's negative where the step releases energy. The surface after was relaxed from this path's end, and may not be in its lowest form.", "eV": {"r²SCAN+rVV10": -0.22, "CCSD(T) on a cluster": -0.2, "HSE06-D3(BJ)": -0.24, "rev-vdW-DF2": -0.3, "RPBE": -0.87, "ωB97M-V on a cluster": -0.22}, "agreement": "The slab's 3 methods with dispersion agree on the sign, and span 0.08 eV, or 36% of r²SCAN+rVV10's value. RPBE, without dispersion, has the same sign as r²SCAN+rVV10.", "zero_point_term_to_add_eV": {"r²SCAN+rVV10": 0.12}}, {"quantity": "reaction energy before anything leaves", "definition": "The energy of the path's end less that of the reactants apart.", "eV": {"r²SCAN+rVV10": -0.56, "CCSD(T) on a cluster": -0.51, "HSE06-D3(BJ)": -0.59, "rev-vdW-DF2": -0.57, "RPBE": -0.69, "ωB97M-V on a cluster": -0.54}, "agreement": "The slab's 3 methods with dispersion agree on the sign, and span 0.03 eV, or 5% of r²SCAN+rVV10's value. RPBE, without dispersion, has the same sign as r²SCAN+rVV10.", "zero_point_term_to_add_eV": {"r²SCAN+rVV10": 0.13}}, {"quantity": "desorption energy of what leaves", "definition": "The energy of the products apart less that of the path's end. It includes the surface's relaxation afterwards, and no barrier to it was searched for.", "eV": {"r²SCAN+rVV10": 0.34, "CCSD(T) on a cluster": 0.31, "HSE06-D3(BJ)": 0.34, "rev-vdW-DF2": 0.27, "RPBE": -0.18, "ωB97M-V on a cluster": 0.33}, "agreement": "The slab's 3 methods with dispersion agree on the sign, and span 0.07 eV, or 21% of r²SCAN+rVV10's value. RPBE, without dispersion, has the opposite sign to r²SCAN+rVV10.", "zero_point_term_to_add_eV": {"r²SCAN+rVV10": -0.01}}], "rate_constants": {"about": "log₁₀ of rates in s⁻¹ over one saddle at one site, by harmonic transition-state theory. Each takes its method's energies, and r²SCAN+rVV10's quantum vibrations of the atoms that the zero-point terms cover, with those under 50 cm⁻¹ raised to that. The spread is that of the methods with dispersion. It isn't the whole error, since tunnelling, other paths, anharmonic motion and the other atoms' entropy are left out. None is given where a barrier is too low for the theory, or from a molecule that the method binds by under 3kT. They haven't been checked against measurements, and aren't rates of growth or etching.", "tables": [{"of": "From the gas over saddle 1. It's for a free site and an ideal gas at 1 Torr, and holds while adsorbed molecules mostly desorb again. None is given where they would mostly fill the site.", "rates": [{"celsius": 25, "log10_per_second": {"r²SCAN+rVV10": -15.1, "CCSD(T) on a cluster": -20.5, "HSE06-D3(BJ)": -17.0, "rev-vdW-DF2": -14.9, "RPBE": -22.1, "ωB97M-V on a cluster": -18.9}, "spread_in_decades": 5.6}, {"celsius": 250, "log10_per_second": {"r²SCAN+rVV10": -7.7, "CCSD(T) on a cluster": -10.7, "HSE06-D3(BJ)": -8.7, "rev-vdW-DF2": -7.6, "RPBE": -11.6, "ωB97M-V on a cluster": -9.8}, "spread_in_decades": 3.1}, {"celsius": 600, "log10_per_second": {"r²SCAN+rVV10": -3.6, "CCSD(T) on a cluster": -5.5, "HSE06-D3(BJ)": -4.3, "rev-vdW-DF2": -3.6, "RPBE": -6.0, "ωB97M-V on a cluster": -4.9}, "spread_in_decades": 1.9}]}, {"of": "From the path's start over saddle 1. The molecule can desorb instead, so this doesn't rank gases by how readily they react.", "rates": [{"celsius": 25, "log10_per_second": {"r²SCAN+rVV10": -10.7, "CCSD(T) on a cluster": -15.7, "HSE06-D3(BJ)": -12.5, "rev-vdW-DF2": -9.9, "RPBE": null, "ωB97M-V on a cluster": -14.3}, "spread_in_decades": 5.8}, {"celsius": 250, "log10_per_second": {"r²SCAN+rVV10": -1.4, "CCSD(T) on a cluster": -4.3, "HSE06-D3(BJ)": -2.5, "rev-vdW-DF2": -1.0, "RPBE": null, "ωB97M-V on a cluster": -3.5}, "spread_in_decades": 3.3}, {"celsius": 600, "log10_per_second": {"r²SCAN+rVV10": 3.4, "CCSD(T) on a cluster": 1.7, "HSE06-D3(BJ)": 2.8, "rev-vdW-DF2": 3.7, "RPBE": null, "ωB97M-V on a cluster": 2.2}, "spread_in_decades": 2.0}]}, {"of": "Backwards from the path's end over saddle 1. The molecule can desorb instead, so this doesn't rank gases by how readily they react.", "rates": [{"celsius": 25, "log10_per_second": {"r²SCAN+rVV10": -13.7, "CCSD(T) on a cluster": -18.3, "HSE06-D3(BJ)": -16.0, "rev-vdW-DF2": -13.7, "RPBE": null, "ωB97M-V on a cluster": -17.2}, "spread_in_decades": 4.6}, {"celsius": 250, "log10_per_second": {"r²SCAN+rVV10": -3.1, "CCSD(T) on a cluster": -5.8, "HSE06-D3(BJ)": -4.5, "rev-vdW-DF2": -3.2, "RPBE": null, "ωB97M-V on a cluster": -5.1}, "spread_in_decades": 2.7}, {"celsius": 600, "log10_per_second": {"r²SCAN+rVV10": 2.5, "CCSD(T) on a cluster": 0.9, "HSE06-D3(BJ)": 1.7, "rev-vdW-DF2": 2.5, "RPBE": null, "ωB97M-V on a cluster": 1.3}, "spread_in_decades": 1.6}]}]}, "notes": ["A separate search over sites and conformers found no product of this equation alone that lies more than 0.05 eV below this path's."], "states": {"about": "All of these are r²SCAN+rVV10's, unless a key names another method. An atom's number is its place in the cell, and a bonded neighbour is any atom within about 1.3 times the sum of the covalent radii, which at a saddle can be a mere contact. Energies count from the surface before the step, with any arriving gas far away. An imaginary wavenumber is from DFT's curvature along a direction that the optimiser's model gave, so its size is roughly a lower limit. Stiff vibrations are the harmonic ones above 1300 cm⁻¹, of the atoms around the reacting bonds alone. A slab's gap and edges are those of the whole thin slab at its k-points, surface states and underside included, so they aren't the material's own. Where a molecule has no bound empty level, its LUMO is a state of its box. The dipole is the whole cell's, and is positive where its positive end is on top. Bader's charges are from VASP's smooth valence density, in basins that critic2 found, and in tests lay up to 0.23 e from those of our DFT code (about 6% of Si's, and 10% of H's). ", "in_order": [{"state": "the surface before the step", "is": "a minimum", "lengths_Å": {"Si85–N94": 1.7}, "bonded_neighbours_Å": {"Si85": "F133 1.57, F144 1.58, F142 1.59, N94 1.70", "N94": "Si85 1.70, Si91 1.74, Si88 1.75"}, "bader_charges_e": {"Si85": 3.23, "N94": -2.31}, "gap_eV": {"r²SCAN+rVV10": 4.62, "HSE06-D3(BJ)": 4.99}, "band_edges_from_the_vacuum_eV": {"r²SCAN+rVV10": {"highest_filled": -6.38, "lowest_empty": -1.76}, "HSE06-D3(BJ)": {"highest_filled": -7.04, "lowest_empty": -2.06}}, "dipole_e_Å": -1.03}, {"state": "the arriving gas", "is": "a molecule of HCl", "lengths_Å": {"Cl146–H147": 1.28}, "stiff_vibrations_per_cm": [2979], "bonded_neighbours_Å": {"Cl146": "H147 1.28", "H147": "Cl146 1.28"}, "bader_charges_e": {"Cl146": -0.3, "H147": 0.3}, "homo_lumo_gap_eV": {"r²SCAN+rVV10": 7.79, "HSE06-D3(BJ)": 8.3}}, {"state": "the path's start", "is": "a minimum", "energy_eV": -0.3, "lengths_Å": {"Si85–Cl146": 4.07, "N94–H147": 3.4, "Cl146–H147": 1.28, "Si85–N94": 1.7}, "stiff_vibrations_per_cm": [2916], "bonded_neighbours_Å": {"Si85": "F133 1.57, F142 1.59, F144 1.59, N94 1.70", "N94": "Si85 1.70, Si91 1.75, Si88 1.75", "Cl146": "H147 1.28", "H147": "Cl146 1.28"}, "bader_charges_e": {"Si85": 3.23, "N94": -2.31, "Cl146": -0.32, "H147": 0.34, "sum over the atoms from the gas": 0.02}, "gap_eV": {"r²SCAN+rVV10": 4.62, "HSE06-D3(BJ)": 5.02}, "dipole_e_Å": -1.04}, {"state": "saddle 1", "is": "a saddle", "energy_eV": 1.0, "lengths_Å": {"Si85–Cl146": 2.63, "N94–H147": 1.17, "Cl146–H147": 1.7, "Si85–N94": 1.81}, "angles_deg": {"H147–Cl146–Si85": 51, "N94–Si85–Cl146": 75, "Cl146–H147–N94": 149, "Si85–N94–H147": 84}, "imaginary_wavenumber_per_cm": 262, "stiff_vibrations_per_cm": [1663], "bonded_neighbours_Å": {"Si85": "F133 1.57, F144 1.58, F142 1.62, N94 1.81, Cl146 2.63", "N94": "H147 1.17, Si85 1.81, Si88 1.82, Si91 1.83", "Cl146": "Si85 2.63", "H147": "N94 1.17"}, "bader_charges_e": {"Si85": 3.21, "N94": -2.13, "Cl146": -0.65, "H147": 0.47}, "gap_eV": {"r²SCAN+rVV10": 4.61, "HSE06-D3(BJ)": 4.98}, "dipole_e_Å": -1.57}, {"state": "intermediate 1", "is": "a minimum", "energy_eV": 0.77, "lengths_Å": {"Si85–Cl146": 2.19, "N94–H147": 1.04, "Cl146–H147": 2.15, "Si85–N94": 1.91}}, {"state": "saddle 2", "is": "a saddle", "energy_eV": 0.97, "lengths_Å": {"Si85–Cl146": 2.1, "N94–H147": 1.03, "Cl146–H147": 2.27, "Si85–N94": 2.16}, "angles_deg": {"H147–Cl146–Si85": 65, "N94–Si85–Cl146": 84, "Cl146–H147–N94": 115, "Si85–N94–H147": 87}, "stiff_vibrations_per_cm": [3259], "bonded_neighbours_Å": {"Si85": "F144 1.59, F133 1.60, F142 1.63, Cl146 2.10, N94 2.16", "N94": "H147 1.03, Si88 1.81, Si91 1.83, Si85 2.16", "Cl146": "Si85 2.10", "H147": "N94 1.03"}, "bader_charges_e": {"Si85": 3.15, "N94": -1.96, "Cl146": -0.72, "H147": 0.45}, "gap_eV": {"r²SCAN+rVV10": 4.61, "HSE06-D3(BJ)": 5.01}, "dipole_e_Å": -1.35}, {"state": "the path's end", "is": "a minimum", "energy_eV": -0.56, "lengths_Å": {"Si85–Cl146": 1.99, "N94–H147": 1.01, "Cl146–H147": 3.45, "Si85–N94": 3.64}, "stiff_vibrations_per_cm": [3533], "bonded_neighbours_Å": {"Si85": "F133 1.56, F144 1.57, F142 1.58, Cl146 1.99", "N94": "H147 1.01, Si91 1.70, Si88 1.70", "Cl146": "Si85 1.99", "H147": "N94 1.01"}, "bader_charges_e": {"Si85": 3.21, "N94": -2.02, "Cl146": -0.72, "H147": 0.48}, "gap_eV": {"r²SCAN+rVV10": 4.63, "HSE06-D3(BJ)": 5.0}, "dipole_e_Å": -0.68}, {"state": "the surface after the step", "is": "a minimum", "lengths_Å": {"N94–H147": 1.01}, "stiff_vibrations_per_cm": [3557], "bonded_neighbours_Å": {"N94": "H147 1.01, Si91 1.70, Si88 1.70", "H147": "N94 1.01"}, "bader_charges_e": {"N94": -2.01, "H147": 0.47}, "gap_eV": {"r²SCAN+rVV10": 4.61, "HSE06-D3(BJ)": 5.03}, "band_edges_from_the_vacuum_eV": {"r²SCAN+rVV10": {"highest_filled": -6.07, "lowest_empty": -1.47}, "HSE06-D3(BJ)": {"highest_filled": -6.73, "lowest_empty": -1.7}}, "dipole_e_Å": -0.77}, {"state": "the leaving gas", "is": "a molecule of SiClF₃", "lengths_Å": {"Si85–Cl146": 2.0}, "bonded_neighbours_Å": {"Si85": "F133 1.57, F144 1.57, F142 1.57, Cl146 2.00", "Cl146": "Si85 2.00"}, "bader_charges_e": {"Si85": 3.22, "Cl146": -0.74}, "homo_lumo_gap_eV": {"r²SCAN+rVV10": 8.68, "HSE06-D3(BJ)": 9.21}}]}, "structures": {"about": "Positions in Å of the reacting groups and the atoms that hold them, with the vacuum along +z. The minima and saddles are r²SCAN+rVV10's. The slab is periodic in its plane, so two bonded atoms may be printed a cell apart.", "the path's start": "Si85 2.00 2.94 14.84; Si88 3.96 4.05 13.03; Si91 1.16 5.19 13.03; N94 2.28 3.94 13.50; F133 0.65 3.10 15.63; F142 2.14 1.40 14.51; F144 3.15 3.18 15.91; Cl146 2.99 6.60 16.32; H147 3.62 5.49 16.22", "saddle 1": "Si85 2.13 2.98 15.13; Si88 4.07 4.04 13.06; Si91 1.11 5.20 13.03; N94 2.40 4.12 13.75; F133 0.73 2.95 15.85; F142 2.07 1.55 14.37; F144 3.45 2.69 15.93; Cl146 2.40 5.34 16.25; H147 2.58 4.90 14.61", "saddle 2": "Si85 2.25 2.72 15.45; Si88 4.05 4.04 13.07; Si91 1.11 5.15 13.04; N94 2.40 4.10 13.80; F133 1.53 1.76 16.52; F142 2.04 1.62 14.27; F144 3.82 2.60 15.67; Cl146 1.74 4.43 16.56; H147 2.60 4.83 14.50", "the path's end": "Si85 2.50 2.02 16.40; Si88 3.93 4.04 13.02; Si91 1.14 5.20 13.01; N94 2.25 3.95 13.32; F133 2.60 0.95 17.53; F142 1.98 1.29 15.10; F144 3.94 2.54 16.07; Cl146 1.28 3.50 16.92; H147 1.81 3.06 13.54"}, "notes_on_the_results": {"doubts": ["The crystal's own narrow channels run straight through the slab, to its held back. Its lowest empty level lies at its back."]}, "run_times": ["search for the lowest product with the learned potential PET-MAD and D3(BJ), 4 runs (143 to 147 atoms): 277 to 757 s each on 16 vCPUs (AMD EPYC).", "relaxations with the learned potential PET-MAD and D3(BJ) (145 atoms): 640 s on 8 vCPUs (AMD EPYC).", "search for the step's paths with the learned potential PET-MAD and D3(BJ) (147 atoms): 1,508 s on 16 vCPUs (AMD EPYC).", "starts for a second search with the learned potential PET-MAD and D3(BJ) (147 atoms): 548 s on 8 vCPUs (Intel Xeon).", "searches for saddles and their ends with a learned potential, and not DFT (147 atoms): 44 s on one shared H100.", "single points on a second search's paths with the learned potential PET-MAD and D3(BJ) (147 atoms): 105 s on 4 vCPUs (AMD EPYC).", "first guesses at the step's saddles with the learned potential PET-MAD and D3(BJ) (147 atoms): 609 s on 16 vCPUs (AMD EPYC).", "relaxations with a learned potential, and not DFT (142 atoms): 34 s on one shared H100.", "checks of the proposed structures with the learned potential PET-MAD and D3(BJ) (147 atoms): 51 s on 8 vCPUs (AMD EPYC).", "search for adsorbed complexes with the learned potential PET-MAD and D3(BJ) (147 atoms): 746 s on 16 vCPUs (AMD EPYC).", "single points of a molecule or a capped cluster in HSE06-D3(BJ), ωB97M-V, r²SCAN+rVV10, in a triple-zeta basis, in PySCF, 8 runs (2 to 15 atoms): 6 to 140 s each on 8 vCPUs (AMD EPYC, Intel Xeon).", "CCSD(T) of a molecule or a capped cluster in a triple-zeta basis, with MP2 in a quadruple-zeta one, in PySCF, 5 runs (13 to 15 atoms): 199 to 451 s each on 16 vCPUs (AMD EPYC, Intel Xeon).", "CCSD(T) of a molecule or a capped cluster in a triple-zeta basis, with MP2 in a quadruple-zeta one, in PySCF, 3 runs (2 to 10 atoms): 8 to 38 s each on 8 vCPUs (AMD EPYC, Intel Xeon)."]}